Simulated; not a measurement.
{"formula": "ZnGa2Se4", "space_group": "P-42m", "property": "point defect", "of": {"defect": "Ga on Zn's site"}, "method": {"name": "HSE06 supercell at one k-point, with the atoms held where r²SCAN left them after a search in PBEsol, and corrected for its size", "program": "VASP 6.6.1, with our DFT code for the band gap and the permittivities, and pydefect 0.10.1 for the correction"}, "notes": ["Charges from +1 to −1 were calculated, in a supercell of 56 atoms whose images lie 11.3 Å apart. There, at one mean-value k-point, away from Γ, VASP relaxed eleven defect structures with PBEsol, and then, with r²SCAN, the best at each charge that the defect held. A relaxation stops, often at its first step in the second functional, once it is predicted to gain under 4 meV more in the first or 8 meV in the second, and that gain is counted. One that runs out of steps may have up to 50 meV left. The size correction (after Kumagai and Oba) uses a static permittivity of 9.9 to 10.2 by axis.", "Only the nearest neighbours are listed, so longer bonds may be left out.", "A shallow level's depth isn't the hybrid's own, since the model takes its mass and permittivity from the study in r²SCAN.", "The remaining notes are on the crystal's structure and ground state.", "The gap in r²SCAN is typically 20 to 30% too narrow, by our tests."], "caution": "Some of these results are doubtful; see the notes after them.", "structure": {"cell": {"a": 5.463, "c": 5.635}, "sites": [["Zn", "1a", 0, 0, 0], ["Ga", "2f", 0.5, 0, 0.5], ["Se", "4n", 0.2659, 0.2659, 0.2394]], "relaxed_in": "r²SCAN", "starting_structure": "a calculated one from the Alexandria database"}, "values": {"host_band_gap_eV": 2.17, "stable_charges": [1, 0], "transition_levels": [{"charges": "+1/0", "above_valence_band_eV": 2.15, "below_conduction_band_eV": 0.02, "kind": "shallow donor"}]}, "ground_state": {"method": "r²SCAN", "program": "our DFT code", "energy_above_hull_meV_per_atom": 9, "magnetic_order": "none"}, "notes_on_the_results": {"notes": ["VASP then ran HSE06 on two of the defect's structures and on the perfect cell, with the atoms held. Those are the states that were stable in r²SCAN or might become so, and the hybrid hasn't tested any other charge. The valence-band top is the perfect cell's highest level, moved by r²SCAN's step from its k-point to the true top, and the gap of 2.2 eV is HSE06's by our DFT code.", "As the Fermi level rises through the gap, the defect's charge goes from +1 to 0. (+1/0) is shallow: no deeper state of its electron was found, and a hydrogen-like model with a calculated band mass of 0.17 free-electron masses binds it by roughly 0.023 eV. No negative state was found to be stable in the gap.", "Counting from the valence-band top, the study from r²SCAN's energies, in the same gap, has (+1/0) shallow, about 0.023 eV from the conduction-band bottom by a hydrogen-like model.", "At a charge of +1, it has 4 Se at 2.45 Å, where Zn had 4 Se at 2.46 Å.", "In HSE06 some of the charge is in a band at a charge of 0, so that state is left out.", "These further numbers aren't settled. A state at a charge of 0 isn't counted, since some of the charge is in a band. If it is counted, then by HSE06's own states, at +1 and 0, (+1/0) lies 0.39 eV inside the conduction band. The energy of so spread an electron depends on the cell. At its one k-point, the perfect crystal's lowest empty level lies 0.72 eV above the conduction-band bottom, and the electron gains up to 0.10 eV by exchange with itself.", "The remaining notes are on the crystal's structure and ground state.", "The crystal lies 9 meV per atom above another structure of this formula, one from the Materials Project in space group I-4."], "on_the_method": {"known_error": "This sort of defect wasn't checked systematically, but donors' levels deeper than 0.1 eV were 0.3 eV from measured ones on average, and anion vacancies' 0.5 eV."}}, "run_times": {"this_property": ["Our DFT code, r²SCAN single point (7 atoms, 54 k-points): 7 s on 4 vCPUs (Intel Xeon).", "Our DFT code, HSE06 single point with band energies, 2 runs (7 atoms, 54 k-points, bands at 1 k-point): 20 to 42 s each on 16 vCPUs.", "Our DFT code, r²SCAN single point with band energies (7 atoms, 108 k-points, bands at 4 k-points): 8 s on 4 vCPUs (Intel Xeon).", "Our DFT code, r²SCAN DFPT Γ-point phonons, permittivity and Born charges with their ground state (7 atoms, 5×5×5 k-mesh, further k-points of its own for the field's response): 29 s on 16 vCPUs (AMD EPYC).", "pydefect, finite-size charge corrections, 14 runs: 1 to 3 s each on 4 vCPUs, summing to 28 s.", "Its runs, timed or not, include those on the perfect crystal, and the semilocal search for the defect's structures."]}}